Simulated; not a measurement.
{"formula": "Zr2Si", "space_group": "I4/mcm", "property": "lattice thermal conductivity", "of": {"temperature_K": 300}, "method": {"name": "the phonons' Boltzmann equation with three-phonon, four-phonon and isotope scattering but none by electrons, and wave-like tunnelling between branches, on forces from r²SCAN", "program": "The DFT code, phono3py 4.13 and FourPhonon 1.3, with our own scripts for the force constants", "known_error": "In our test on six metals, against the lattice's part in published calculations that have the electrons' scattering, three came within 15% and three were about 2 to 4 times too high, and four carbides and nitrides that we checked for their high values were 4 to 9 times too high."}, "notes": ["The conductivity is a mean over directions, for the perfect lattice as it is at 0 K, whether or not that survives to this temperature.", "The force constants were fitted to the forces in 108 randomly displaced supercells, without the long-range forces of Born charges, which need a gap.", "In r²SCAN the crystal has no gap, or one of under 0.1 eV. Heat that electrons carry, which is most of a good metal's, is left out, and so is their scattering of phonons. In our test, InAs, InSb and black phosphorus, whose calculated gaps are under 0.1 eV, came within 13% of their measured conductivities. Cu, TiC and θ-TaN came within 15% of the lattice's part in published calculations that have that scattering, but W was 4 times as high. Al was about 2 to 3.5 times as high as published even without it.", "The strongest bonds set the cubic forces' share, which says little of a loosely held atom.", "The carriers' medians are weighted by the heat that each mode carries, and that of the free path needn't be the product of the other two. These medians follow whichever modes still carry the heat, so more scattering can raise them.", "Branches are counted from the lowest at each wavevector.", "The phonons' mesh has 2,106 wavevectors, and a listed mode's share of the heat is that of all its equivalent wavevectors together. The modes nearest Γ also stand for the longer waves that the mesh misses, so their shares, and those of the lowest frequencies, depend on the mesh.", "The grains' walls are taken to scatter every phonon.", "The heat capacity and the diffusivity too are the vibrations' alone.", "The supercells' electrons are smeared by 0.2 eV, which weakens any anomaly that comes from the Fermi surface.", "Wavevectors q are in the reciprocal axes of the conventional cell."], "caution": "Some of these results are doubtful; see the notes after them.", "structure": {"cell": {"a": 6.628, "c": 5.298}, "sites": [["Zr", "8h", 0.1576, 0.6576, 0], ["Si", "4a", 0, 0, 0.25]], "relaxed_in": "r²SCAN", "starting_structure": "a measured one from the Crystallography Open Database"}, "values": {"conductivity_W_per_m_K": 33, "conductivity_by_axis_W_per_m_K": {"a": 32, "b": 32, "c": 35}, "isotopically_pure_conductivity_W_per_m_K": 37, "conductivity_in_100_nm_grains_W_per_m_K": 13, "lattice_thermal_diffusivity_mm2_per_s": 17, "isochoric_heat_capacity_MJ_per_m3_K": 1.95, "heat_carriers": {"median_free_path_nm": 190, "median_speed_km_per_s": 3.5, "median_lifetime_ps": 52, "percent_of_heat_capacity_that_carries_half_the_heat": 1.9}, "frequency_below_which_heat_is_carried_cm-1": {"50%": 92, "90%": 128}, "percent_of_heat_by_frequency_cm-1": {"0 to 40": 9, "40 to 60": 10, "60 to 80": 14, "80 to 100": 32, "100 to 120": 22, "120 to 140": 7, "140 to 160": 3, "over 160": 4}, "percent_of_heat_by_branch": {"1": 32, "2": 30, "3": 32, "4": 1, "5": 1, "6": 0, "7 to 18": 4}, "modes_that_carry_the_most_heat": [{"branch": 3, "at": "q = (1/9, 0, 0)", "equivalent_wavevectors": 4, "frequency_cm-1": 34, "speed_km_per_s": 6.1, "lifetime_ps": 210, "percent_of_heat": 3.1}, {"branch": 3, "at": "q = (2/9, 1/9, 1/13)", "equivalent_wavevectors": 16, "frequency_cm-1": 83, "speed_km_per_s": 5.8, "lifetime_ps": 76, "percent_of_heat": 2.4}, {"branch": 3, "at": "q = (2/9, 1/9, 2/13)", "equivalent_wavevectors": 16, "frequency_cm-1": 100, "speed_km_per_s": 5.5, "lifetime_ps": 68, "percent_of_heat": 1.9}, {"branch": 3, "at": "q = (1/9, 1/9, 0)", "equivalent_wavevectors": 4, "frequency_cm-1": 49, "speed_km_per_s": 6.0, "lifetime_ps": 140, "percent_of_heat": 1.6}, {"branch": 3, "at": "q = (1/9, 0, 1/13)", "equivalent_wavevectors": 8, "frequency_cm-1": 49, "speed_km_per_s": 6.5, "lifetime_ps": 57, "percent_of_heat": 1.5}, {"branch": 3, "at": "q = (1/9, 1/9, 2/13)", "equivalent_wavevectors": 8, "frequency_cm-1": 81, "speed_km_per_s": 6.0, "lifetime_ps": 70, "percent_of_heat": 1.2}, {"branch": 3, "at": "q = (2/9, 1/9, 0)", "equivalent_wavevectors": 8, "frequency_cm-1": 75, "speed_km_per_s": 5.6, "lifetime_ps": 75, "percent_of_heat": 1.2}, {"branch": 1, "at": "q = (1/9, 0, 0)", "equivalent_wavevectors": 4, "frequency_cm-1": 21, "speed_km_per_s": 3.7, "lifetime_ps": 220, "percent_of_heat": 1.2}], "heat_capacity_weighted_anharmonic_linewidth_percent_of_frequency": 0.42, "cubic_forces_at_classical_thermal_displacements_percent_of_harmonic": 11, "four_phonon_percent_of_heat_carrying_phonons_scattering": 3, "tunnelling_percent_of_conductivity": 0}, "ground_state": {"method": "r²SCAN", "program": "dft", "energy_above_hull_meV_per_atom": 0, "magnetic_order": "none"}, "notes_on_the_results": {"notes": ["Its phonons live so long that scattering by electrons, which is left out, may well dominate. So the conductivity may be several times too high, and fall too fast with temperature.", "The conductivity would be 4% higher without four-phonon scattering, and 1% higher in the relaxation-time approximation.", "Our own correction for the longest sound waves, which phono3py's mesh samples poorly, gives 6% of the conductivity.", "A separate calculation of its harmonic spectrum, by frozen waves, found no imaginary mode at its own wavevectors."]}, "run_times": {"this_property": ["Drawing of randomly displaced supercells: 1 s on 4 vCPUs (AMD EPYC).", "r²SCAN single point, 94 runs: from 7 s (18 atoms, 60 k-points) to 51 s (30 atoms, 4×4×4 k-mesh) on 16 vCPUs, summing to 29 min.", "r²SCAN single point, 18 runs (18 atoms): from 28 s to 44 s (both of those: 45 k-points) on 4 vCPUs, summing to 10 min.", "phono3py and FourPhonon, phonon Boltzmann transport with three-phonon scattering and randomly sampled four-phonon processes, after a fit of force constants to given forces (6 atoms, 2,106 three-phonon q-points): 2.0 min on 16 vCPUs (AMD EPYC).", "Together these used 9.0 vCPU-hours."]}}